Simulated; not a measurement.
{"material": "amorphous SiO₂/largely crystalline HfO₂ with an oxide layer of 50% Ta and 50% Y", "family": "dipole layers between amorphous silica and largely crystalline hafnia", "design": {"dopant": "Y", "codopant": "Ta", "share": 50}, "added_cations_1e14_per_cm2": {"Ta": 3.63, "Y": 3.63}, "method": "Learned potentials made this structure. NEP89 quenched the two films, and PET-MAD relaxed them, and then, with every mass set to 25 u, melted the middle of the stack at 5000 K, held it at 3200 K for 4.5 ps, cooled it to 1400 K in 9 ps and then to 100 K, and relaxed it. r²SCAN at 500 eV (PAW, Γ point, dipole correction) then relaxed it for up to 12 steps, towards 0.12 eV/Å. Atoms tagged 0 stayed where the potentials put them, and those tagged 2 moved as one body. The undoped stacks' and crystalline oxides' values were calculated beforehand in the DFT code, with the same PAW files. A threshold shift is the vacuum step of a blank, which is the same stack with a layer of HfO₂, less this stack's.", "check_against_measurements": "This method missed its check: for six elements, differences between mean shifts were 0.32 V off, where 0.25 was allowed and predicting no change gives 0.44. That supports a large change's direction, and not its size. The other quantities are unchecked. Measured with Y alone, in other stacks: −0.14 V for 0.1 nm of its oxide, and −0.22 V for 0.7 nm (Zheng et al., IEEE Transactions on Electron Devices, 2022).", "limits": "There is no silicon channel, gate metal or fixed charge, and the layer was put at the interface by hand. The potentials have no explicit long-range electrostatics. PET-MAD's energies favour large dipoles more than r²SCAN's do, so it probably exaggerates differences between layers. The slab's free faces can set its gap. The melt's height is fixed by an assumed volume for each oxide, which the added thickness mostly repeats.", "note": "This is one small glass. Its step scatters from glass to glass by 0.6 to 1.2 V, depending on the layer, so only the mean of many is a prediction. A state's shares are as the DFT code divides it among the atoms, and another division would give other shares.", "zero_of_the_shifts": "The blank only adds HfO₂ to HfO₂, which should shift nothing, yet its vacuum step lies 0.26 ± 0.05 V from that of the stack with no layer, for an unknown cause. So the zero of these shifts is unsure by about that much, and those from the blank were mostly more negative than the measured ones. This layer's mean shift is negative from the blank and positive from the stack with no layer, so the calculation doesn't show which way it moves a threshold.", "threshold_shift_of_all_cells_V": {"mean": -0.255, "standard_error": 0.076, "cells": 125, "mean_from_the_stack_with_no_layer": 0.014}, "r2SCAN": {"vacuum_step_hafnia_less_silica_eV": -2.262, "slab_gap_eV": 3.488, "highest_filled_state_shares": {"O": 0.96, "Si": 0.03, "Hf": 0.0, "Y": 0.01, "Ta": 0.0}, "lowest_empty_state_shares": {"O": 0.35, "Si": 0.01, "Hf": 0.07, "Y": 0.01, "Ta": 0.56}, "threshold_shift_V": 0.713, "largest_force_left_eV_per_angstrom": 0.051, "dopants": {"Ta": {"effective_coordination_number": 5.08, "oxygen_bond_angstrom": 1.944, "share_of_its_oxygens_on_Si": 0.24, "share_of_its_oxygens_on_Hf": 0.53}, "Y": {"effective_coordination_number": 4.72, "oxygen_bond_angstrom": 2.211, "share_of_its_oxygens_on_Si": 0.4, "share_of_its_oxygens_on_Hf": 0.4}}, "Si_O_Si_bridges": 42, "oxygens_on_one_Si": 12, "O_O_bonds": 0}, "structure_from_the_learned_potentials": {"cell_angstrom": [10.5, 10.5, 30.0], "elements": "O O Si O O O O O O O Si O O O Si Si O O Si Si O O Si Si O O Si O Si Si O Si Si Si Si Si O Si Si O Si O Si O O O O O Si O O O O O O Si O O O O O O O Si O O Si O O O O O Hf O O Hf O O O O O Hf Hf Hf O Hf O O O O Hf O O O Hf O O Hf Hf O O O O O O O Hf O O O Hf Hf Hf O O O O O O O O Hf O O O Hf Hf Hf O Hf O Hf O O Hf O O O O Hf Hf Hf O O O O Y Y O Ta Ta O Y O O Ta O O O O Y O O O O Ta O O", "tags": "010111010010110100001001011111000111000000000101000011110111110111111000211212212211112222212211112211211212211121122121221121121222211211221221111111111111111111111111", "positions_angstrom": [[8.918, 8.432, 8.591], [3.282, 0.145, 12.494], [9.775, 1.052, 7.357], [7.955, 10.037, 10.37], [0.194, 8.956, 10.387], [5.651, 0.483, 11.249], [4.837, 8.443, 8.189], [0.774, 8.13, 12.864], [6.283, 1.078, 8.805], [0.777, 1.049, 6.77], [4.67, 7.089, 11.564], [5.702, 6.305, 5.76], [0.335, 0.79, 11.778], [5.325, 6.678, 10.176], [7.134, 6.383, 6.633], [0.016, 1.604, 13.203], [3.78, 4.45, 5.505], [2.109, 9.531, 5.645], [1.842, 8.138, 6.486], [5.511, 2.351, 8.159], [5.514, 6.284, 12.68], [2.535, 3.349, 7.459], [4.111, 5.93, 6.156], [8.619, 3.472, 10.662], [6.579, 3.515, 7.936], [0.446, 0.625, 14.583], [0.339, 1.582, 10.273], [3.121, 6.765, 11.277], [0.336, 1.293, 16.161], [9.052, 8.856, 10.126], [4.159, 5.885, 7.78], [8.142, 3.76, 7.658], [2.794, 3.078, 9.028], [1.878, 4.063, 13.797], [2.136, 5.478, 11.088], [0.116, 7.675, 11.483], [8.94, 2.442, 7.058], [2.239, 0.499, 6.343], [9.228, 8.556, 7.0], [8.087, 7.658, 6.231], [5.133, 6.892, 8.623], [8.111, 5.044, 6.633], [3.501, 2.99, 6.194], [4.367, 2.756, 9.228], [4.866, 2.257, 6.685], [10.162, 2.955, 10.793], [2.849, 6.98, 5.837], [6.29, 5.211, 14.819], [3.508, 9.333, 8.518], [3.264, 0.193, 7.624], [6.653, 6.576, 8.175], [2.259, 8.384, 8.055], [8.947, 7.674, 11.281], [0.688, 6.213, 10.983], [2.468, 4.65, 12.426], [4.322, 10.082, 11.451], [0.204, 7.961, 6.543], [2.436, 4.48, 9.833], [7.636, 2.144, 10.747], [3.297, 7.55, 18.707], [4.822, 8.624, 12.004], [1.145, 2.715, 13.322], [8.663, 4.085, 9.169], [6.916, 0.778, 10.287], [3.561, 9.786, 10.039], [8.154, 4.373, 11.882], [5.538, 6.569, 14.26], [1.819, 1.919, 9.672], [0.893, 5.076, 14.528], [9.102, 10.183, 6.748], [2.8, 1.732, 5.412], [9.939, 0.973, 8.977], [10.304, 7.959, 24.161], [4.983, 10.387, 20.889], [8.545, 4.73, 20.821], [6.803, 2.711, 24.164], [1.493, 5.095, 20.887], [1.556, 4.004, 24.535], [3.303, 1.236, 22.774], [3.344, 5.054, 19.081], [10.302, 9.21, 22.578], [3.303, 2.71, 24.162], [5.138, 1.174, 19.231], [10.263, 8.862, 20.473], [8.503, 10.352, 20.824], [3.328, 7.1, 16.509], [8.554, 1.565, 24.588], [3.303, 6.487, 22.776], [6.804, 6.486, 22.775], [8.552, 9.254, 24.536], [8.554, 5.374, 23.063], [5.054, 2.593, 20.701], [10.304, 6.488, 22.772], [1.552, 1.563, 24.586], [1.402, 1.096, 19.316], [4.817, 8.887, 16.844], [1.609, 10.356, 20.899], [10.395, 3.754, 20.45], [3.304, 7.96, 24.163], [5.053, 1.564, 24.587], [10.384, 7.481, 18.939], [6.675, 4.93, 18.772], [10.303, 1.237, 22.775], [3.992, 6.71, 14.706], [8.484, 7.804, 20.715], [5.054, 6.814, 24.588], [4.971, 6.348, 19.263], [6.802, 9.209, 22.579], [10.302, 3.961, 22.581], [10.337, 10.156, 18.973], [6.805, 9.012, 20.484], [8.576, 0.663, 18.591], [6.805, 7.959, 24.162], [1.631, 7.813, 20.68], [5.32, 3.533, 16.73], [5.049, 4.004, 24.536], [8.55, 4.006, 24.538], [1.707, 6.123, 17.083], [6.804, 1.237, 22.776], [1.522, 2.57, 20.776], [8.556, 6.813, 24.588], [5.053, 0.123, 23.063], [7.956, 9.383, 17.043], [7.113, 2.204, 19.195], [3.303, 3.96, 22.578], [3.265, 3.627, 20.466], [6.721, 3.73, 20.459], [1.552, 0.124, 23.06], [5.173, 5.108, 20.912], [5.053, 5.374, 23.063], [5.053, 9.254, 24.536], [8.552, 0.125, 23.063], [6.803, 3.959, 22.58], [4.797, 1.107, 17.108], [3.297, 8.942, 20.461], [1.551, 9.254, 24.534], [6.645, 10.289, 18.936], [8.226, 3.968, 16.051], [3.304, 9.208, 22.578], [10.304, 2.71, 24.164], [1.551, 6.337, 19.167], [1.552, 5.374, 23.063], [1.552, 6.814, 24.588], [9.994, 2.119, 19.349], [10.427, 4.89, 18.768], [3.349, 0.747, 15.172], [1.957, 9.616, 13.737], [8.569, 6.358, 19.115], [9.384, 1.094, 16.822], [6.718, 8.128, 16.814], [4.432, 2.376, 15.438], [5.194, 6.301, 17.126], [10.49, 4.74, 16.381], [3.29, 10.214, 18.819], [3.217, 2.173, 19.038], [6.703, 4.819, 16.703], [3.188, 3.592, 14.728], [5.742, 2.28, 14.229], [2.445, 8.824, 15.866], [0.744, 2.83, 16.201], [7.556, 3.475, 13.685], [1.53, 0.607, 17.141], [4.988, 7.818, 20.696], [6.645, 7.654, 18.826], [6.426, 7.776, 14.921], [3.394, 10.243, 16.824], [9.025, 2.009, 13.5], [7.901, 6.486, 16.904]]}, "structure_after_r2SCAN": {"cell_angstrom": [10.5, 10.5, 30.0], "elements": "O O Si O O O O O O O Si O O O Si Si O O Si Si O O Si Si O O Si O Si Si O Si Si Si Si Si O Si Si O Si O Si O O O O O Si O O O O O O Si O O O O O O O Si O O Si O O O O O Hf O O Hf O O O O O Hf Hf Hf O Hf O O O O Hf O O O Hf O O Hf Hf O O O O O O O Hf O O O Hf Hf Hf O O O O O O O O Hf O O O Hf Hf Hf O Hf O Hf O O Hf O O O O Hf Hf Hf O O O O Y Y O Ta Ta O Y O O Ta O O O O Y O O O O Ta O O", "tags": "010111010010110100001001011111000111000000000101000011110111110111111000211212212211112222212211112211211212211121122121221121121222211211221221111111111111111111111111", "positions_angstrom": [[8.918, 8.432, 8.591], [3.241, -0.044, 12.509], [9.775, 1.052, 7.357], [7.943, 10.025, 10.382], [0.125, 8.829, 10.465], [5.624, 0.433, 11.259], [4.837, 8.443, 8.189], [0.523, 7.907, 12.926], [6.283, 1.078, 8.805], [0.777, 1.049, 6.77], [4.571, 6.997, 11.529], [5.702, 6.305, 5.76], [0.237, 0.701, 11.71], [5.22, 6.561, 10.155], [7.134, 6.383, 6.633], [-0.105, 1.49, 13.139], [3.78, 4.45, 5.505], [2.109, 9.531, 5.645], [1.842, 8.138, 6.486], [5.511, 2.351, 8.159], [5.335, 6.089, 12.616], [2.535, 3.349, 7.459], [4.111, 5.93, 6.156], [8.59, 3.466, 10.66], [6.579, 3.515, 7.936], [0.193, 0.428, 14.473], [0.321, 1.574, 10.257], [2.996, 6.735, 11.318], [0.011, 1.029, 16.059], [8.996, 8.802, 10.136], [4.159, 5.885, 7.78], [8.142, 3.76, 7.658], [2.794, 3.078, 9.028], [1.793, 3.876, 13.734], [2.053, 5.412, 11.088], [-0.051, 7.507, 11.494], [8.94, 2.442, 7.058], [2.239, 0.499, 6.343], [9.228, 8.556, 7.0], [8.087, 7.658, 6.231], [5.133, 6.892, 8.623], [8.111, 5.044, 6.633], [3.501, 2.99, 6.194], [4.367, 2.756, 9.228], [4.866, 2.257, 6.685], [10.127, 2.93, 10.812], [2.849, 6.98, 5.837], [5.94, 4.858, 14.718], [3.508, 9.333, 8.518], [3.264, 0.193, 7.624], [6.653, 6.576, 8.175], [2.259, 8.384, 8.055], [8.799, 7.563, 11.215], [0.573, 6.076, 10.981], [2.386, 4.521, 12.389], [4.316, 9.987, 11.456], [0.204, 7.961, 6.543], [2.42, 4.48, 9.811], [7.578, 2.136, 10.793], [2.96, 7.15, 18.618], [4.858, 8.519, 11.936], [1.119, 2.493, 13.272], [8.663, 4.085, 9.169], [6.885, 0.753, 10.292], [3.547, 9.763, 10.041], [8.087, 4.353, 11.879], [5.241, 6.254, 14.201], [1.811, 1.929, 9.691], [0.766, 4.844, 14.461], [9.102, 10.183, 6.748], [2.8, 1.732, 5.412], [9.939, 0.973, 8.977], [9.934, 7.498, 24.043], [4.611, 9.96, 20.772], [8.19, 4.306, 20.714], [6.434, 2.25, 24.046], [1.133, 4.668, 20.773], [1.187, 3.543, 24.418], [2.934, 0.775, 22.656], [2.984, 4.645, 18.963], [9.932, 8.749, 22.46], [2.934, 2.249, 24.044], [4.81, 0.769, 19.134], [9.906, 8.451, 20.349], [8.145, 9.918, 20.722], [2.996, 6.795, 16.388], [8.184, 1.104, 24.47], [2.934, 6.026, 22.658], [6.435, 6.025, 22.658], [8.182, 8.793, 24.418], [8.184, 4.913, 22.945], [4.7, 2.184, 20.589], [9.935, 6.027, 22.654], [1.183, 1.102, 24.468], [1.041, 0.684, 19.21], [4.456, 8.527, 16.773], [1.232, 9.924, 20.786], [10.037, 3.342, 20.315], [2.934, 7.499, 24.045], [4.684, 1.103, 24.469], [10.029, 7.086, 18.827], [6.336, 4.538, 18.667], [9.934, 0.776, 22.657], [3.684, 6.389, 14.597], [8.128, 7.384, 20.604], [4.685, 6.353, 24.47], [4.614, 5.934, 19.147], [6.433, 8.748, 22.461], [9.933, 3.5, 22.463], [9.974, 9.751, 18.844], [6.445, 8.587, 20.373], [8.233, 0.255, 18.429], [6.435, 7.498, 24.045], [1.275, 7.388, 20.575], [5.064, 3.13, 16.706], [4.68, 3.544, 24.418], [8.181, 3.545, 24.42], [1.374, 5.824, 16.988], [6.434, 0.776, 22.658], [1.16, 2.154, 20.648], [8.186, 6.352, 24.47], [4.684, -0.338, 22.945], [7.652, 9.034, 16.967], [6.76, 1.785, 19.098], [2.934, 3.499, 22.46], [2.908, 3.211, 20.339], [6.362, 3.324, 20.335], [1.183, -0.337, 22.942], [4.806, 4.682, 20.794], [4.684, 4.913, 22.945], [4.683, 8.793, 24.418], [8.183, -0.336, 22.945], [6.434, 3.498, 22.462], [4.508, 0.715, 17.022], [2.939, 8.515, 20.334], [1.182, 8.793, 24.416], [6.283, 9.866, 18.831], [7.923, 3.667, 15.912], [2.934, 8.747, 22.46], [9.934, 2.249, 24.046], [1.202, 5.937, 19.055], [1.183, 4.913, 22.945], [1.183, 6.353, 24.47], [9.628, 1.705, 19.239], [10.084, 4.497, 18.642], [3.017, 0.488, 15.106], [1.746, 9.465, 13.601], [8.227, 5.943, 19.008], [9.055, 0.758, 16.687], [6.369, 7.81, 16.772], [4.217, 2.043, 15.353], [4.841, 5.93, 17.017], [10.177, 4.501, 16.204], [2.88, 9.806, 18.701], [2.871, 1.758, 18.93], [6.395, 4.47, 16.583], [3.063, 3.368, 14.689], [5.54, 1.929, 14.162], [2.144, 8.533, 15.717], [0.397, 2.567, 16.14], [7.274, 3.237, 13.476], [1.177, 0.295, 17.033], [4.629, 7.388, 20.6], [6.287, 7.249, 18.74], [6.116, 7.444, 14.891], [3.041, 9.937, 16.722], [8.934, 1.992, 13.429], [7.538, 6.144, 16.825]]}, "run_times": ["melt and quench of 2 cells with the learned potential PET-MAD, 64 runs (168 atoms): 2,266 to 6,217 s each on 4 vCPUs (AMD EPYC, Intel Xeon).", "r²SCAN relaxation, 128 runs (168 atoms): 132 to 744 s each on 16 vCPUs (AMD EPYC, Intel Xeon).", "HSE06 single point, 4 runs (168 atoms): 416 to 631 s each on 16 vCPUs (AMD EPYC)."]}